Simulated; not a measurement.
{"formula": "CdTeAt", "space_group": "C2/m", "property": "spin–orbit splittings at the band edges", "method": {"name": "r²SCAN with spin–orbit coupling", "program": "dft", "known_error": "In our tests on 11 semiconductors with no atom heavier than tellurium, r²SCAN's split-off energies were typically 5% under the measured ones (in Carrier and Wei, arXiv:cond-mat/0403409), while its gaps are usually too narrow, and its spin splittings have had only one test against measurement (Sakano et al., arXiv:1205.3005)."}, "notes": ["The bands, and so the gap, were made self-consistent with spin–orbit coupling, with no atom moved.", "The crystal has an inversion, which with time reversal keeps every level twofold, so no band's spins are split.", "Coordinates of k are in the reciprocal axes of the conventional cell.", "The remaining notes are on the crystal's structure and ground state.", "Nearly all the compounds of At from which the hull is built are copies of like elements' compounds, so a missing competing phase is likelier than usual.", "Spin–orbit coupling, left out unless a result names it, is strong in At. In our r²SCAN tests it raised four astatides' formation energies by 0.2 eV per At atom, lowered KAtF₄'s by as much, and narrowed the astatides' gaps by up to 0.9 eV.", "Without spin–orbit coupling, a narrow gap in r²SCAN+rVV10 of a compound of Sb, Te, Hg or Tl can be too wide as well as too narrow.", "With spin–orbit coupling a gap in r²SCAN+rVV10 is usually too narrow, so it needn't be nearer the real one than the gap without."], "values": {"r²SCAN_gap_without_the_coupling_eV": 1.16, "r²SCAN_gap_with_the_coupling_eV": 1.0, "valence_top_at": "near k = (0.93, 0, −0.41)", "conduction_bottom_at": "near k = (0.48, 0, 0.15)", "valence_spin_splitting_meV": 0, "valence_spin_splitting_coefficient_α_eV_Å": 0, "conduction_spin_splitting_meV": 0, "conduction_spin_splitting_coefficient_α_eV_Å": 0}, "structure": {"cell": {"a": 13.095, "b": 4.491, "c": 7.891, "beta": 97.1}, "sites": [["Cd", "4i", 0.0644, 0, 0.2861], ["Te", "4i", 0.3993, 0, 0.9153], ["At", "4i", 0.1524, 0, 0.6442]], "relaxed_in": "r²SCAN+rVV10", "starting_structure": "a guess, made by putting other elements into another crystal's structure, with its cell estimated from like compounds, by learned potentials and a fit to DFT's volumes"}, "ground_state": {"method": "r²SCAN+rVV10", "program": "dft", "energy_above_hull_meV_per_atom": 30, "magnetic_order": "none"}, "notes_on_the_results": {"notes": ["Without the coupling, neither edge is a threefold level that lies clear of the other bands, so no split-off energy is given."]}, "run_times": {"this_property": ["r²SCAN single point, 2 runs (6 atoms): 11 s (45 k-points) and 31 s (200 k-points) on 4 vCPUs (Intel Xeon).", "r²SCAN single point with band energies, 4 runs (6 atoms, 45 k-points): from 15 s (bands at 11 k-points) to 42 s (bands at 104 k-points) on 4 vCPUs (Intel Xeon), summing to 95 s.", "r²SCAN+SOC single point with band energies (6 atoms, 45 k-points, with a search for the band edges over many further k-points): 3.4 min on 16 vCPUs (AMD EPYC).", "Together these used 63 vCPU-minutes."]}}